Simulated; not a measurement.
{"formula": "Y3Co2In3", "space_group": "C2/m", "property": "magnetic ground state among collinear orders", "method": {"name": "r²SCAN", "program": "dft", "known_error": "On metals of V to Ni other than oxides and halides in our tests, it told rightly whether a magnet has a net moment or is an antiferromagnet in 82 of 96, made strong magnets' net moments 14% too large on average, and gave moments to 13 of 22 that have no magnetic order. Its competing phases and elements may have used any of our builds. Put on one zero, their energies agreed within 0.13 meV per atom in nine of ten, but about one magnetic run in fifty ended in another state."}, "notes": ["The moments are spins alone, and a site's is that within a sphere whose radius is about 0.4 of its atom's shortest bond.", "r²SCAN puts the magnetic metals Cr, Fe and Co too low in energy beside many of their compounds, so one that has been made can seem unstable, most of all where that element is among its competing phases.", "Plain r²SCAN's moments in the antiferromagnetic metals that we tested were about right where the measured ones are large, but 1 to 2 μB too high where those are about 2 μB or less. Plain r²SCAN also gives moments, small or large, to many metals that have no magnetic order."], "caution": "Some of these results are doubtful; see the notes after them.", "structure": {"cell": {"a": 17.476, "b": 4.154, "c": 5.076, "beta": 98.75}, "sites": [["Y", "2a", 0, 0, 0], ["Y", "4i", 0.162, 0, 0.5717], ["Co", "4i", 0.2298, 0, 0.0808], ["In", "2d", 0, 0.5, 0.5], ["In", "4i", 0.3655, 0, 0.9283]], "relaxed_in": "r²SCAN", "starting_structure": "a calculated one from the Alexandria database"}, "values": {"magnetic_order": "antiferromagnetic", "kind_of_order_is_decided_in_this_method": false, "net_moment_μB_per_formula_unit": 0.0, "site_moments_μB": {"Co": [1.57, -1.57]}, "list_of_orders": [{"order": "the ground state's order (spins opposed in none of the Co–Co pairs at 2.40 Å, all at 4.68 Å and all at 7.88 Å)", "energy_meV_per_magnetic_atom": -3.4}, {"order": "spins opposed in none of the Co–Co pairs at 2.40 Å, all at 4.68 Å and none at 7.88 Å", "energy_meV_per_magnetic_atom": -1.7}, {"order": "parallel spins", "energy_meV_per_magnetic_atom": 0}, {"order": "spins opposed in none of the Co–Co pairs at 2.40 Å, none at 4.68 Å and all at 7.88 Å", "energy_meV_per_magnetic_atom": 12.5}, {"order": "spins opposed in all of the Co–Co pairs at 2.40 Å, all at 4.68 Å and none at 7.88 Å (0.9 μB on Co)", "energy_meV_per_magnetic_atom": 153}]}, "ground_state": {"method": "r²SCAN", "program": "dft", "energy_above_hull_meV_per_atom": 92}, "notes_on_the_results": {"notes": ["By their coarse meshes of k-points, the list's energies can be several meV off.", "The magnetic order is undecided, since the lowest states are too close to rank with confidence. One of them has a net moment of 2.3 μB per formula unit, and the values are for another. Spins are parallel out to 4.15 Å, and opposed in all of the Co–Co pairs at 4.69 Å and in all at 5.08 Å.", "This is the lowest state found from 19 collinear starts. The list's distances and energies, per Co, are from rougher runs with fewer k-points, on the structure relaxed from parallel spins. With the two compared states relaxed and with the full k-points, this state lies 2.7 meV per Co below parallel spins. The list leaves out further states, from +37 up."]}}